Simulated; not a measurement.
{"title": "The residual resistivity of amorphous Ta48Al12C40", "composition, at.%": {"Ta": 47.9, "Al": 12.1, "C": 40.0}, "series": ["The residual resistivity of amorphous Ta–Al–C with Ta:Al about 4:1", "The residual resistivity of amorphous Ta–Al–C with about 40 at.% C"], "method": "The Kubo–Greenwood formula, summed by our own script on the levels and velocities of plane-wave PAW DFT in VASP 6.6.1, in r²SCAN, PBEsol and LDA, all on structures that PBEsol relaxed at 520 eV on 2×2×2 k-points. Each method has one self-consistent run on each cell, on 8 other inequivalent k-points, at 400 eV, with a Gaussian smearing of 0.1 eV and the PBE PAW datasets C, Al and Ta. The runs have no spin, and no moments were tried. A periodic cell conducts perfectly by itself, so each one's conductivity, as a mean over directions, was summed with an added scattering rate η of 0.1 to 0.5 eV (a Lorentzian's half width), and fitted to 1/(ρ + aη) + cη. The result is the cells' mean ρ, and the extrapolation is our own. The atoms are at rest, so it leaves out phonons, as well as grain boundaries, surfaces, spin–orbit coupling and localisation beyond the cell.", "structures found by": "Three glasses of 140 atoms in a cube were quenched on the learned potential PET-MAD-XS, which has no spin, with every mass set to 40 u. Each random packing was held at 4200 K for 4 ps, cooled to 1260 K at a fixed volume, in 20 ps, and then further at zero pressure. The learned potential PET-MAD relaxed its atoms, and PBEsol then relaxed those and its volume. That is a far faster quench than any real one, and a deposited film may be less dense, differently ordered, partly crystalline or of several phases.", "our tests": "We haven't tested the size of the glass's cell, or the speed of its quench.", "lab check": "This method missed its lab check on glasses. r²SCAN (or PBEsol, for one with moments) was off by a factor of 1.5 on average, where our limit for passing is 1.35, against the measured resistivities of 14 amorphous alloys of transition metals with Si, Al or N. It was too low for 12 of them, and sevenfold too low for the richest in Si. It also put two of Ti with Si in the wrong order, among three pairs that differ only in composition. All were of two elements, only one had N, and none had Cu, Ru, Rh, Ir, B, C, O or two transition metals.", "doubts": ["Some of these results are doubtful; see the notes after them."], "results": {"r²SCAN": {"the residual resistivity, in µΩ·cm": 209, "the same from each cell alone, µΩ·cm": [202, 209, 216], "the same from η of 0.2 to 0.6 eV, µΩ·cm": 212, "states at the Fermi level, per eV and atom": 0.33}, "PBEsol": {"the residual resistivity, in µΩ·cm": 202, "the same from each cell alone, µΩ·cm": [197, 203, 206], "the same from η of 0.2 to 0.6 eV, µΩ·cm": 204, "states at the Fermi level, per eV and atom": 0.35}, "LDA": {"the residual resistivity, in µΩ·cm": 202, "the same from each cell alone, µΩ·cm": [198, 203, 205], "the same from η of 0.2 to 0.6 eV, µΩ·cm": 204, "states at the Fermi level, per eV and atom": 0.35}}, "the methods' range, as % of their mean": 3, "each element's rough share of the states at the Fermi level within the atoms' spheres, in r²SCAN, %": {"Ta": 87, "Al": 2, "C": 11}, "the relaxed cells, in PBEsol": {"density, g/cm³": 12.2, "shortest and typical distance from an atom of the first element to the nearest of the second, Å": {"Al–Al": [2.48, 2.7], "Al–C": [1.94, 2.08], "Al–Ta": [2.55, 2.72], "C–C": [1.38, 2.86], "C–Ta": [2.02, 2.12], "Ta–Ta": [2.63, 2.87]}}, "the first cell": {"vectors, Å": [[12.201, 0.0, 0.0], [0.0, 12.201, 0.0], [0.0, 0.0, 12.201]], "atoms, Å": [["C", 6.72, 4.03, 3.22], ["C", 5.2, 11.01, 10.82], ["C", 4.25, 5.61, 9.13], ["C", 1.57, 8.14, 1.5], ["C", 10.31, 1.22, 8.56], ["C", 8.48, 5.11, 0.91], ["C", 6.2, 4.29, 11.26], ["C", 0.28, 10.63, 6.22], ["C", 0.43, 0.79, 10.91], ["C", 1.26, 9.91, 11.43], ["C", 8.29, 3.56, 6.0], ["C", 10.94, 11.07, 3.67], ["C", 1.14, 0.76, 7.92], ["C", 8.9, 7.7, 2.72], ["C", 2.16, 11.18, 4.12], ["C", 11.68, 10.76, 9.18], ["C", 1.0, 6.0, 7.03], ["C", 4.95, 0.25, 4.22], ["C", 0.36, 6.59, 10.95], ["C", 9.9, 4.73, 3.57], ["C", 4.68, 5.71, 5.24], ["C", 1.9, 3.19, 0.37], ["C", 11.23, 1.17, 5.65], ["C", 5.88, 1.64, 1.46], ["C", 8.61, 10.2, 4.78], ["C", 6.53, 8.06, 6.46], ["C", 10.99, 10.09, 1.22], ["C", 11.28, 7.94, 8.46], ["C", 0.33, 5.44, 2.94], ["C", 4.29, 1.51, 9.81], ["C", 11.19, 6.59, 1.09], ["C", 1.44, 2.94, 4.53], ["C", 11.78, 2.62, 2.14], ["C", 8.54, 9.89, 7.82], ["C", 3.46, 0.62, 0.47], ["C", 3.76, 3.16, 3.35], ["C", 3.28, 8.2, 4.14], ["C", 1.31, 3.4, 8.37], ["C", 11.33, 3.88, 6.03], ["C", 9.74, 8.52, 11.22], ["C", 7.76, 0.95, 3.79], ["C", 2.94, 3.71, 11.71], ["C", 5.84, 11.18, 7.84], ["C", 9.95, 0.46, 0.45], ["C", 5.33, 10.07, 2.63], ["C", 10.0, 4.93, 9.61], ["C", 7.4, 6.37, 9.04], ["C", 7.88, 10.51, 1.65], ["C", 2.64, 10.27, 8.37], ["C", 1.01, 4.4, 9.41], ["C", 4.19, 8.95, 12.17], ["C", 8.75, 11.29, 10.14], ["C", 9.92, 7.46, 5.77], ["C", 12.19, 8.35, 4.2], ["C", 3.69, 8.66, 5.48], ["C", 5.27, 7.1, 2.32], ["Al", 9.33, 2.5, 0.19], ["Al", 5.54, 7.46, 0.26], ["Al", 4.43, 5.07, 0.38], ["Al", 4.89, 8.93, 10.29], ["Al", 6.91, 2.82, 9.77], ["Al", 7.37, 1.65, 6.1], ["Al", 0.79, 6.83, 8.91], ["Al", 5.76, 6.03, 10.28], ["Al", 2.34, 8.19, 11.71], ["Al", 7.98, 0.76, 10.92], ["Al", 5.37, 3.2, 7.45], ["Al", 11.78, 4.55, 10.88], ["Al", 3.3, 7.48, 8.77], ["Al", 10.94, 0.69, 2.25], ["Al", 1.8, 0.28, 1.91], ["Al", 0.97, 6.11, 0.87], ["Al", 11.8, 7.28, 6.46], ["Ta", 9.94, 2.43, 6.81], ["Ta", 2.47, 1.54, 11.14], ["Ta", 4.19, 11.67, 9.13], ["Ta", 4.65, 12.1, 2.05], ["Ta", 1.6, 9.31, 5.2], ["Ta", 10.78, 6.88, 3.45], ["Ta", 0.09, 11.4, 0.13], ["Ta", 8.51, 2.95, 3.89], ["Ta", 3.51, 3.84, 5.37], ["Ta", 9.5, 0.07, 4.77], ["Ta", 4.37, 9.44, 7.26], ["Ta", 8.25, 5.08, 10.99], ["Ta", 9.25, 7.11, 0.69], ["Ta", 6.61, 4.67, 5.32], ["Ta", 9.68, 5.28, 5.62], ["Ta", 9.29, 10.43, 12.17], ["Ta", 6.93, 8.51, 2.25], ["Ta", 9.58, 2.88, 9.65], ["Ta", 2.86, 6.72, 5.87], ["Ta", 10.68, 4.56, 1.65], ["Ta", 6.92, 10.43, 9.56], ["Ta", 7.08, 10.17, 6.41], ["Ta", 6.86, 3.6, 1.06], ["Ta", 9.98, 9.59, 9.3], ["Ta", 1.37, 11.54, 9.6], ["Ta", 11.87, 8.43, 0.13], ["Ta", 3.03, 1.9, 8.13], ["Ta", 4.39, 3.61, 10.19], ["Ta", 11.47, 12.07, 7.39], ["Ta", 8.6, 12.09, 8.06], ["Ta", 10.59, 6.89, 10.11], ["Ta", 7.81, 0.57, 1.56], ["Ta", 7.67, 7.95, 10.63], ["Ta", 10.77, 9.55, 5.32], ["Ta", 8.17, 8.06, 4.77], ["Ta", 9.52, 9.77, 2.75], ["Ta", 2.44, 5.66, 10.64], ["Ta", 0.55, 9.43, 7.95], ["Ta", 0.77, 2.32, 6.41], ["Ta", 2.91, 1.23, 4.19], ["Ta", 4.87, 5.04, 3.08], ["Ta", 6.07, 10.34, 0.45], ["Ta", 0.37, 9.9, 2.61], ["Ta", 6.92, 11.15, 3.69], ["Ta", 1.51, 7.18, 3.37], ["Ta", 0.76, 4.95, 5.18], ["Ta", 5.37, 0.81, 11.57], ["Ta", 2.26, 11.67, 6.68], ["Ta", 1.44, 3.66, 2.54], ["Ta", 12.12, 2.28, 0.15], ["Ta", 5.02, 0.3, 6.36], ["Ta", 3.79, 8.72, 2.07], ["Ta", 11.27, 2.8, 4.14], ["Ta", 8.38, 7.72, 7.59], ["Ta", 8.1, 4.64, 7.93], ["Ta", 4.12, 10.52, 4.45], ["Ta", 5.37, 7.59, 4.58], ["Ta", 3.86, 2.59, 1.32], ["Ta", 11.55, 4.7, 7.97], ["Ta", 10.6, 0.09, 10.35], ["Ta", 3.18, 10.85, 11.88], ["Ta", 5.6, 6.29, 7.38], ["Ta", 8.03, 5.68, 2.92], ["Ta", 5.78, 2.07, 3.57], ["Ta", 0.28, 12.04, 4.6], ["Ta", 2.68, 4.84, 7.93], ["Ta", 0.06, 2.07, 9.26]]}, "notes_on_the_results": {"doubts": ["Up to 8 of a cell's light atoms ended within 1.6 Å of another, and so are bonded to each other.", "A glass has some crystalline order, by its bonds' orientations or its Bragg peaks."]}, "run_times": ["melting and quenching, on the learned potential PET-MAD-XS, 3 runs (140 atoms): 1,334 to 1,571 s each on 4 vCPUs (AMD EPYC).", "relaxations with the learned potential PET-MAD, and not DFT, 3 runs (140 atoms): 27 to 43 s each on 4 vCPUs (AMD EPYC).", "PBEsol relaxation, in VASP, 5 runs (140 atoms): 232 to 1,859 s each on 32 vCPUs (AMD EPYC).", "r²SCAN single point with optical matrix elements, in VASP, 3 runs (140 atoms): 502 to 559 s each on 32 vCPUs (Intel Xeon).", "PBEsol single point with optical matrix elements, in VASP, 3 runs (140 atoms): 468 to 1,171 s each on 32 vCPUs (AMD EPYC).", "LDA single point with optical matrix elements, in VASP, 3 runs (140 atoms): 304 to 597 s each on 32 vCPUs (AMD EPYC, Intel Xeon)."]}